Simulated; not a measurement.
{"formula": "CaTaBO5", "space_group": "C2/c", "property": "lattice thermal conductivity", "of": {"temperature_K": 300}, "method": {"name": "harmonic phonons by finite displacements in r²SCAN", "program": "Our DFT code for the forces and phonopy 4.13 for the interpolation, with our own scripts for the force constants and sums", "known_error": "In our tests of r²SCAN, 11 of 136 crystals with a measured structure had an imaginary mode, and in 7 crystals whose lowest mode was at 20i to 73i cm⁻¹, VASP's lay within 9 cm⁻¹ of it."}, "notes": ["Wavevectors q are in the reciprocal axes of the conventional cell. After ≡ comes the shortest equivalent one.", "The values leave out spin–orbit coupling.", "The remaining notes are on the crystal's structure and ground state.", "In a wide-gap oxide of Ti, V, Nb, Ta, Mo or W, the gap in r²SCAN is typically 0 to 15% below the measured edge of absorption, by our tests."], "caution": "Some of these results are doubtful; see the notes after them.", "values": {"conductivity_W_per_m_K": null}, "structure": {"cell": {"a": 6.432, "b": 8.408, "c": 7.173, "beta": 114.37}, "sites": [["Ca", "4e", 0, 0.3428, 0.25], ["Ta", "4a", 0, 0, 0], ["B", "4e", 0, 0.6833, 0.25], ["O", "4e", 0, 0.0818, 0.25], ["O", "8f", 0.0958, 0.2146, 0.6321], ["O", "8f", 0.1786, 0.4246, 0.8969]], "relaxed_in": "r²SCAN", "starting_structure": "a calculated one from the Alexandria database"}, "ground_state": {"method": "r²SCAN", "program": "our DFT code", "energy_above_hull_meV_per_atom": 89, "magnetic_order": "none"}, "notes_on_the_results": {"notes": ["No conductivity was calculated, since the Boltzmann equation needs every phonon to be real.", "There are imaginary modes at 6 of the 6 wavevectors that were calculated. The lowest calculated mode is 93i cm⁻¹ at the zone-boundary point q = (1, 0, 0) ≡ (0, 1, 0). It has 80% of its kinetic energy on Ca and 13% on Ta, and moves the atoms mostly along c. Ca moves furthest. So the crystal would distort at 0 K, unless zero-point motion prevents it. Heat can make such a structure stable, which harmonic phonons can't show."]}, "run_times": {"this_property": ["Our DFT code, r²SCAN single point, 31 runs (16 atoms, 64 k-points): 19 to 29 s each on 4 vCPUs (Intel Xeon), summing to 13 min.", "Our DFT code, r²SCAN single point, 92 runs (32 atoms, 32 k-points): 6 to 27 s each on 16 vCPUs, summing to 15 min.", "Our DFT code, r²SCAN DFPT permittivity and Born charges with their ground state (16 atoms, 48 k-points, further k-points of its own for the field's response): 10 s on 16 vCPUs (AMD EPYC).", "phonopy, phonon spectrum and thermal properties from given force constants (16 atoms): 6 s on 4 vCPUs (AMD EPYC).", "phonopy, phonon density of states from given force constants (16 atoms): 3 s on 4 vCPUs (AMD EPYC).", "Together these used 5.0 vCPU-hours."]}}